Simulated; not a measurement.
{"what": "the O 1s, Zr 3d and Hf 4f XPS lines at a defect", "defect": "interstitial H", "place": "4.1 Å into the orthorhombic Hf₀.₅Zr₀.₅O₂ from interface 1, orthorhombic Hf₀.₅Zr₀.₅O₂(100) under amorphous SiO₂", "stack": "orthorhombic Hf₀.₅Zr₀.₅O₂(100) on amorphous SiO₂", "model": "The clean cell has 261 atoms and is 11.3 × 11.3 Å in the plane. It repeats 13 Å of orthorhombic Hf₀.₅Zr₀.₅O₂ and 13 Å of amorphous SiO₂, with no vacuum. The periodic stack has 13 Å of orthorhombic Hf₀.₅Zr₀.₅O₂(100), at its own lattice, and 13 Å of amorphous SiO₂, with two abrupt interfaces and no hydrogen. The crystal's longest axis is normal to the interfaces, so it is polarised along them, and not across them. The glass was melted and quenched between the crystal's faces, with springs to keep the crystal whole, on the learned potential NEP89, and then annealed on the learned potential PET-MAD, while a restraint kept the layers from polarising along the normal. This one was chosen from 8 that r²SCAN relaxed, by their energies, gaps, built-in fields and odd coordinations. It was made with Hf, of which Zr then replaced half, in an ordered pattern. r²SCAN aged it by keeping whichever of 252 local disturbances lowered it, and relaxed its atoms and its period. It is one model of many possible local structures.", "method": "XPS binding energies by ΔSCF in VASP 6.6.1, with plane waves to 420 eV and PAW potentials, in the screened hybrid HSE06, the meta-GGA r²SCAN and the GGA PBEsol, each self-consistent. A binding energy is the total energy with one core electron taken from one atom, less the ground state's, with the atoms held. The valence electrons relax about the hole. The hole is spherical and has no spin, and the other core electrons are frozen, so there are no multiplets, spin–orbit splittings, satellites or widths. The structures were relaxed beforehand in our DFT code's HSE06. The runs have the one k-point (¼, ¼, ¼). The electron leaves the cell, and the hole's periodic images are removed by this study's own solution of Komsa and Pasquarello's model, with the layers' calculated optical permittivities. That leaves a lone hole at its nearest interface, with the thick layer on each side going on for ever, and with any layer of under 8.5 Å between them as it is. No layer has free carriers. The defect has the lowest form that a search found near its site, from starts that were built by rule or proposed by learned potentials. It's named as it was built, and its bonds show what it became. Only a few of the added and near atoms have a hole. Most near ones were picked for a bond to an added atom or for the largest change of their potential in our DFT code, so they aren't typical. Each charge has the spin that a search for lower electronic states found in our DFT code, and keeps it with the hole. Of the charges that stayed at the defect, those given are up to three that HSE06 has lowest as the Fermi level crosses the gap of orthorhombic Hf₀.₅Zr₀.₅O₂, with the one at its top, and the neutral one of a bare O vacancy. None under −4 was tried, and those over +4 only for some impurities and added protons. The defect's own images are removed by that model too, with static permittivities, and its cell is lined up with the clean stack at the far atoms. The PAW files are H, Hf_sv_GW, O, Si_GW and Zr_sv. VASP's warning from BRMIX comes once, as a charged cell's run starts from neutral atoms' densities, and is harmless there. Where mixing didn't settle, a run went on by direct minimisation, and any error from FEXCP is that first try's.", "known_errors": "Against measurements, this study's HSE06 values (r²SCAN's at metals) were off on average by 0.32 eV (28.4%) in 55 shifts of atoms at interfaces or defects (with the right sign in 50 of the 51 of 0.3 eV or more), 0.33 eV (12.1%) in 16 shifts between layers (with the right sign in 16 of the 16 of 0.3 eV or more) and 0.42 eV (42% of a typical shift of 1 eV) in 38 lines counted from another element's or from a metal's Fermi level. Our marks are 25% with nine right signs in ten for each of the first two groups, and 0.5 eV for the third. By those, the first misses. Without GeO₂'s values, whose miss led us to change Ge's PAW file, the first group was 0.29 eV (26.6%) off, and the first misses. 49 more measured values have no calculated one. A measured peak's assignment to a bonding is itself often inferred, and some were measured on another shell, as Ga's and Ge's 3d. Of the shifts in the first two groups, O's 12 were 0.50 eV (32.1%) off. As a test of the frozen core, HSE06's shifts between gas molecules were set against all-electron ΔSCF in PySCF: O 1s was, on average over 15 shifts, 0.02 eV (1%) off; Zr 3d was, in one shift, 0.09 eV (4%) too large; Hf 4f was, on average over 3 shifts, 0.29 eV (21%) too large. In r²SCAN, a cell of twice the area moved six shifts in three clean stacks by up to 0.04 eV (4% of a shift of 1 eV), and a 4 × 4 mesh of k-points by up to 0.01. A shift between two layers includes this model's interface dipole. Its error can only be judged from the band offsets, which have the functional's own error too. Over this study's defects the size checks average 0.02, 0.03 and 0.07 eV at charges 0, ±1 and ±2 (about 9, 3 and 6% of the initial-state changes), though far-reaching forms have none. At ±3 and ±4, where few have one, the correction for the defect's images averages 0.4 eV (25%). No higher charge has one, so those are the least sure. ", "conventions": "A shift is positive where the binding energy is higher, and counts from a layer's mean line in the clean stack: O 1s, Zr 3d and Hf 4f from that of the orthorhombic Hf₀.₅Zr₀.₅O₂. A mean line is that of the layer's regular inner atoms, with their mean initial state and the mean screening of up to three of them. A shift's initial-state part is that of the core's Kohn–Sham level in the ground state, and its final-state part is the rest, which comes from how the hole is screened. Each binding energy is calculated as a difference from the same line in a gas, and put on an absolute scale by the measured O 1s at 539.9 eV in H₂O (as given in Huang, J. Chem. Theory Comput., 20, 7990, 2024). A shift uses no measured value. The valence edge of orthorhombic Hf₀.₅Zr₀.₅O₂ is its bulk's, at the layer's middle in the clean stack, in each functional's own bands, and a crystal's includes spin–orbit coupling. Its distance from this cell's last filled level is our DFT code's, with r²SCAN's for PBEsol. A measurement from the Fermi level is higher by that level's height over the edge. An IAO charge is an atom's charge in our DFT code's intrinsic atomic orbitals, in HSE06, without the hole. Atoms keep their numbers in the clean stack. A depth counts from the plane that divides two layers, which an interface's own atoms can lie on either side of. Interface 1 is orthorhombic Hf₀.₅Zr₀.₅O₂(100) under amorphous SiO₂. Interface 2 is orthorhombic Hf₀.₅Zr₀.₅O₂(100) over amorphous SiO₂. Added atoms follow the last. A change is an atom's binding energy with the defect, less its own in the clean stack. Places in Å count from the defect's centre, with z across the layers. A size check is what a cell of twice the area, relaxed again, would add to a line's initial-state part, going by the potential at that atom in our DFT code's HSE06. The values don't include it.", "mean_lines_of_the_clean_stack": [{"line": "Hf 4f", "layer": "orthorhombic Hf₀.₅Zr₀.₅O₂", "inner_atoms": 15, "of_which_a_hole_counts_in_the_mean": 3, "shift_eV": "the zero", "Hf 4f binding energy from the valence edge of orthorhombic Hf₀.₅Zr₀.₅O₂, less that of gaseous HfF₄ from the vacuum, eV": {"HSE06": -11.66, "r²SCAN": -10.88, "PBEsol": -10.62}, "standard_deviation_of_their_initial_state_shifts_in_PBEsol_eV": 0.1, "slope_of_the_layer's_initial_state_shifts_along_z_in_PBEsol_eV_per_nm": 0.14, "part of the line that is screening by the other layers, in the continuum model, eV": 0.06}, {"line": "Zr 3d", "layer": "orthorhombic Hf₀.₅Zr₀.₅O₂", "inner_atoms": 15, "of_which_a_hole_counts_in_the_mean": 3, "shift_eV": "the zero", "Zr 3d binding energy from the valence edge of orthorhombic Hf₀.₅Zr₀.₅O₂, less that of gaseous ZrF₄ from the vacuum, eV": {"HSE06": -11.93, "r²SCAN": -11.14, "PBEsol": -10.85}, "standard_deviation_of_their_initial_state_shifts_in_PBEsol_eV": 0.07, "slope_of_the_layer's_initial_state_shifts_along_z_in_PBEsol_eV_per_nm": 0.14, "part of the line that is screening by the other layers, in the continuum model, eV": 0.05}, {"line": "O 1s", "layer": "orthorhombic Hf₀.₅Zr₀.₅O₂", "inner_atoms": 46, "of_which_a_hole_counts_in_the_mean": 3, "shift_eV": "the zero", "O 1s binding energy from the valence edge of orthorhombic Hf₀.₅Zr₀.₅O₂, eV": {"HSE06": 527.29, "r²SCAN": 527.99, "PBEsol": 528.4}, "standard_deviation_of_their_initial_state_shifts_in_PBEsol_eV": 0.2, "slope_of_the_layer's_initial_state_shifts_along_z_in_PBEsol_eV_per_nm": 0.14, "part of the line that is screening by the other layers, in the continuum model, eV": 0.05}, {"line": "O 1s", "layer": "amorphous SiO₂", "inner_atoms": 40, "of_which_a_hole_counts_in_the_mean": 3, "shift_eV": {"HSE06": 1.84, "r²SCAN": 1.93, "PBEsol": 1.84}, "O 1s binding energy from the valence edge of orthorhombic Hf₀.₅Zr₀.₅O₂, eV": {"HSE06": 529.13, "r²SCAN": 529.92, "PBEsol": 530.24}, "standard_deviation_of_their_initial_state_shifts_in_PBEsol_eV": 0.16, "slope_of_the_layer's_initial_state_shifts_along_z_in_PBEsol_eV_per_nm": -0.28, "part of the line that is screening by the other layers, in the continuum model, eV": -0.11}], "the_same_atoms_in_the_clean_stack": [{"atom": "O83", "place": "4.6 Å into the orthorhombic Hf₀.₅Zr₀.₅O₂ from interface 1", "bonds_angstrom": {"Hf37": 2.07, "Zr35": 2.113, "Hf26": 2.215}, "bond_angles_degrees": [105, 124, 130], "iao_charge": -0.81, "O 1s shift, eV": {"HSE06": -0.27, "r²SCAN": -0.24, "PBEsol": -0.25}, "parts_of_PBEsol's_shift_eV": {"initial_state": -0.2, "final_state": -0.05}}, {"atom": "Zr31", "place": "4.1 Å into the orthorhombic Hf₀.₅Zr₀.₅O₂ from interface 1", "bonds_angstrom": {"O98": 2.101, "O51": 2.102, "O101": 2.108, "O81": 2.138, "O79": 2.148, "O117": 2.199, "O67": 2.275}, "iao_charge": 1.62, "Zr 3d shift, eV": {"HSE06": 0.13, "r²SCAN": 0.13, "PBEsol": 0.12}, "parts_of_PBEsol's_shift_eV": {"initial_state": 0.1, "final_state": 0.02}}, {"atom": "Hf38", "place": "3.7 Å into the orthorhombic Hf₀.₅Zr₀.₅O₂ from interface 1", "bonds_angstrom": {"O81": 2.062, "O106": 2.076, "O94": 2.129, "O130": 2.13, "O73": 2.144, "O61": 2.258, "O115": 2.261}, "iao_charge": 1.55, "Hf 4f shift, eV": {"HSE06": -0.01, "r²SCAN": -0.01, "PBEsol": -0.01}, "parts_of_PBEsol's_shift_eV": {"initial_state": -0.03, "final_state": 0.02}}], "with_the_defect": [{"charge": "+1", "net_spin_moment_mu_B": 0, "Fermi levels at which our DFT code's HSE06 has it lowest of the charges that stayed at the defect, in eV over the valence edge of orthorhombic Hf₀.₅Zr₀.₅O₂ where that layer comes nearest, in a gap of 5.57 eV": [0.0, 3.91], "place": "3.9 Å into the orthorhombic Hf₀.₅Zr₀.₅O₂ from interface 1", "new_bonds_angstrom": {"O83–H262": 0.96}, "atoms_with_a_hole": [{"atom": "O83", "which": "bonded to the added H", "place": "4.5 Å into the orthorhombic Hf₀.₅Zr₀.₅O₂ from interface 1", "bonds_angstrom": {"H262": 0.964, "Hf37": 2.211, "Zr35": 2.286, "Hf26": 2.369}, "iao_charge": -0.75, "O 1s shift, eV": {"HSE06": 2.36, "r²SCAN": 2.35, "PBEsol": 2.12}, "parts_of_PBEsol's_shift_eV": {"initial_state": 1.44, "final_state": 0.68}, "change_eV": {"HSE06": 2.63, "r²SCAN": 2.59, "PBEsol": 2.37}, "parts_of_PBEsol's_change_eV": {"initial_state": 1.64, "final_state": 0.73}, "size_check_eV": 0.01}, {"atom": "Zr31", "which": "2.8 Å from the defect's centre", "place": "4.1 Å into the orthorhombic Hf₀.₅Zr₀.₅O₂ from interface 1", "bonds_angstrom": {"O51": 2.098, "O101": 2.101, "O81": 2.116, "O98": 2.131, "O79": 2.168, "O117": 2.222, "O67": 2.266}, "iao_charge": 1.62, "Zr 3d shift, eV": {"HSE06": 0.33, "r²SCAN": 0.31, "PBEsol": 0.28}, "parts_of_PBEsol's_shift_eV": {"initial_state": 0.29, "final_state": -0.01}, "change_eV": {"HSE06": 0.2, "r²SCAN": 0.19, "PBEsol": 0.16}, "parts_of_PBEsol's_change_eV": {"initial_state": 0.19, "final_state": -0.03}, "size_check_eV": 0.01}, {"atom": "Hf38", "which": "5.8 Å from the defect's centre", "place": "3.7 Å into the orthorhombic Hf₀.₅Zr₀.₅O₂ from interface 1", "bonds_angstrom": {"O81": 2.068, "O106": 2.079, "O130": 2.131, "O94": 2.134, "O73": 2.137, "O61": 2.254, "O115": 2.255}, "iao_charge": 1.55, "Hf 4f shift, eV": {"HSE06": 0.11, "r²SCAN": 0.11, "PBEsol": 0.09}, "parts_of_PBEsol's_shift_eV": {"initial_state": 0.08, "final_state": 0.01}, "change_eV": {"HSE06": 0.12, "r²SCAN": 0.12, "PBEsol": 0.1}, "parts_of_PBEsol's_change_eV": {"initial_state": 0.11, "final_state": -0.01}, "size_check_eV": 0.01}], "near_atoms_angstrom": {"H262": [0.0, 0.0, 0.0], "O83": [-0.34, 0.66, -0.61], "O103": [1.82, 0.22, 0.95], "O98": [-1.85, -1.06, 0.88], "O117": [0.54, -1.95, 1.26], "Zr35": [1.49, 1.95, -0.14], "O63": [1.99, 0.14, -1.54], "Hf37": [-2.33, 0.94, 0.33], "O121": [-0.98, 1.19, 2.05], "O79": [0.87, -2.14, -1.28], "Hf26": [0.29, -0.45, -2.6], "Hf46": [-0.18, -0.62, 2.61], "Zr31": [-0.96, -2.64, -0.23], "Hf40": [2.37, -1.55, 0.03], "O51": [-1.48, -1.52, -1.93], "O92": [0.21, 3.33, 0.72], "O59": [-0.91, 0.99, -3.31], "Hf38": [-4.46, -3.66, 0.17]}, "PBEsol's initial-state changes of the near atoms' lines, with no hole, eV": {"O83 1s": 1.64, "O103 1s": 0.26, "O98 1s": 0.17, "O117 1s": 0.22, "Zr35 3d": 0.17, "O63 1s": 0.13, "Hf37 4f": 0.2, "O121 1s": 0.18, "O79 1s": 0.18, "Hf26 4f": 0.16, "Hf46 4f": 0.19, "Zr31 3d": 0.19, "Hf40 4f": 0.19, "O51 1s": 0.11, "O92 1s": 0.14, "O59 1s": 0.16}}, {"charge": "−1", "net_spin_moment_mu_B": 0, "Fermi levels at which our DFT code's HSE06 has it lowest of the charges that stayed at the defect, in eV over the valence edge of orthorhombic Hf₀.₅Zr₀.₅O₂ where that layer comes nearest, in a gap of 5.57 eV": [3.92, 5.57], "place": "4.2 Å into the orthorhombic Hf₀.₅Zr₀.₅O₂ from interface 1", "new_bonds_angstrom": {"Zr31–O130": 2.49, "Zr31–H262": 1.88, "Hf38–H262": 2.01}, "atoms_with_a_hole": [{"atom": "O83", "which": "4.0 Å from the defect's centre", "place": "4.6 Å into the orthorhombic Hf₀.₅Zr₀.₅O₂ from interface 1", "bonds_angstrom": {"Hf37": 2.08, "Zr35": 2.111, "Hf26": 2.221}, "bond_angles_degrees": [105, 124, 131], "iao_charge": -0.81, "O 1s shift, eV": {"HSE06": -0.48, "r²SCAN": -0.45, "PBEsol": -0.43}, "parts_of_PBEsol's_shift_eV": {"initial_state": -0.38, "final_state": -0.05}, "change_eV": {"HSE06": -0.21, "r²SCAN": -0.2, "PBEsol": -0.18}, "parts_of_PBEsol's_change_eV": {"initial_state": -0.18, "final_state": 0.0}, "size_check_eV": 0.02}, {"atom": "Zr31", "which": "bonded to the added H", "place": "4.0 Å into the orthorhombic Hf₀.₅Zr₀.₅O₂ from interface 1", "bonds_angstrom": {"H262": 1.877, "O101": 2.114, "O98": 2.124, "O51": 2.124, "O81": 2.145, "O117": 2.388, "O67": 2.435, "O130": 2.487, "O79": 2.623}, "iao_charge": 1.5, "Zr 3d shift, eV": {"HSE06": -0.48, "r²SCAN": -0.42, "PBEsol": -0.41}, "parts_of_PBEsol's_shift_eV": {"initial_state": -0.22, "final_state": -0.19}, "change_eV": {"HSE06": -0.61, "r²SCAN": -0.55, "PBEsol": -0.53}, "parts_of_PBEsol's_change_eV": {"initial_state": -0.32, "final_state": -0.21}, "size_check_eV": 0.01}, {"atom": "Hf38", "which": "bonded to the added H", "place": "3.7 Å into the orthorhombic Hf₀.₅Zr₀.₅O₂ from interface 1", "bonds_angstrom": {"H262": 2.015, "O81": 2.069, "O106": 2.117, "O73": 2.162, "O130": 2.202, "O94": 2.205, "O61": 2.237, "O115": 2.292}, "iao_charge": 1.47, "Hf 4f shift, eV": {"HSE06": -0.34, "r²SCAN": -0.3, "PBEsol": -0.29}, "parts_of_PBEsol's_shift_eV": {"initial_state": -0.2, "final_state": -0.09}, "change_eV": {"HSE06": -0.32, "r²SCAN": -0.29, "PBEsol": -0.28}, "parts_of_PBEsol's_change_eV": {"initial_state": -0.17, "final_state": -0.11}, "size_check_eV": 0.0}], "near_atoms_angstrom": {"H262": [0.0, 0.0, 0.0], "Zr31": [1.78, -0.56, 0.2], "Hf38": [-1.33, -1.46, 0.42], "O61": [-1.78, 0.01, -1.2], "O81": [0.44, -2.1, -0.44], "O98": [1.34, 1.21, 1.3], "O130": [0.17, -1.15, 2.0], "O51": [1.62, 0.54, -1.61], "O80": [-0.52, 2.27, -0.78], "O106": [-1.93, 0.26, 1.51], "Zr22": [-0.22, 0.64, -2.45], "Zr33": [-2.32, 1.73, 0.17], "Zr42": [-0.29, 0.82, 2.9], "Hf37": [0.9, 3.1, 0.57], "O118": [-0.82, 2.61, 1.86], "O54": [-0.12, -1.44, -3.08], "O101": [2.58, -2.08, 1.43], "O83": [2.73, 2.92, -0.4]}, "PBEsol's initial-state changes of the near atoms' lines, with no hole, eV": {"Zr31 3d": -0.32, "Hf38 4f": -0.17, "O61 1s": -0.1, "O81 1s": -0.18, "O98 1s": -0.21, "O130 1s": 0.17, "O51 1s": -0.09, "O80 1s": -0.13, "O106 1s": -0.16, "Zr22 3d": -0.08, "Zr33 3d": -0.05, "Zr42 3d": -0.09, "Hf37 4f": -0.18, "O118 1s": -0.13, "O54 1s": -0.13, "O101 1s": -0.22}}], "agreement_of_the_functionals_on_the_changes": {"margin": 0.1, "all methods": {"on_each_atom's_sign": {"agree": 5, "disagree": 0, "too_close_to_tell": 1}, "on_each_pair's_order": {"agree": 13, "disagree": 0, "too_close_to_tell": 2}}, "r²SCAN against HSE06": {"on_each_atom's_sign": {"agree": 6, "disagree": 0}, "on_each_pair's_order": {"agree": 13, "disagree": 0, "too_close_to_tell": 2}, "mean_difference": 0.00833, "mean_absolute_difference_as_percent_of_the_mean_size": 3.7, "mean_absolute_difference_in_changes_between_atoms_as_percent_of_their_mean_size": 3.5}, "PBEsol against HSE06": {"on_each_atom's_sign": {"agree": 5, "disagree": 0, "too_close_to_tell": 1}, "on_each_pair's_order": {"agree": 13, "disagree": 0, "too_close_to_tell": 2}, "mean_difference": -0.0283, "mean_absolute_difference_as_percent_of_the_mean_size": 11.5, "mean_absolute_difference_in_changes_between_atoms_as_percent_of_their_mean_size": 11.0}}, "median minutes for one hole on 32 CPUs, with each functional starting from the last one's orbitals": {"PBEsol": 6.8, "r²SCAN": 6.7, "HSE06": 40.1}, "run_times": ["single points of the ground state in VASP, in PBEsol, then r²SCAN, then HSE06, 3 runs (261 to 262 atoms): 5,942 to 6,824 s each on 32 vCPUs (AMD EPYC).", "single points with a core hole in VASP, in PBEsol, then r²SCAN, then HSE06, 20 runs (261 to 262 atoms): 2,324 to 4,530 s each on 32 vCPUs (AMD EPYC, Intel Xeon)."]}